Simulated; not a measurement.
{"formula": "K2Nd2IrO7", "space_group": "R-3c", "property": "effective masses", "method": {"name": "r²SCAN without spin–orbit coupling or phonons, as the bare bands' conductivity masses, averaged over each edge's carriers at 300 K", "program": "Our DFT code and BoltzTraP2 26.3.1", "known_error": "We have no test on magnets or on bands as narrow as its electrons' and holes', whose masses depend strongly on the functional, and whose real carriers often hop as small polarons."}, "notes": ["A carrier's mass is the harmonic mean over directions.", "The distance to the next band is the least at one k-point, among the states within 0.1 eV of the edge.", "The masses are averaged over magnetic domains.", "Spin–orbit coupling on its heavy atoms can change the masses markedly.", "Real 4f levels, which are left out, can lie within the gap, and then take the place of a band edge.", "The moments are held in their order, which a real crystal may have lost at 300 K. Another order, even of nearly the same energy, can halve or double a heavy mass.", "The remaining notes are on the crystal's structure and ground state.", "Nd is calculated as trivalent, with its 4f electrons held in the core, so their moment and levels are left out. Its PAW file is pslibrary's, regenerated with an added f projector that was set by agreement with VASP.", "With spin–orbit coupling a gap in r²SCAN is usually too narrow, so it needn't be nearer the real one than the gap without.", "The ground state's values with spin–orbit coupling are our DFT code's without it, plus the changes that VASP finds in r²SCAN, since our DFT code can't add it with our PAW files that hold 4f electrons in the core.", "The magnetic orders were compared without spin–orbit coupling, which is strong on Ir, and can change which is lowest.", "r²SCAN can choose the wrong magnetic order, or give one to a crystal that really has none."], "caution": "Some of these results are doubtful; see the notes after them.", "structure": {"cell": {"a": 5.67, "c": 38.152}, "sites": [["K", "12c", 0, 0, 0.0869], ["Nd", "12c", 0, 0, 0.191], ["Ir", "6b", 0, 0, 0], ["O", "6a", 0, 0, 0.25], ["O", "36f", 0.0135, 0.4306, 0.1939]], "relaxed_in": "r²SCAN", "starting_structure": "a calculated one from the Materials Project"}, "values": {"electron_mass_mₑ": 5.2, "electron_masses_by_direction_mₑ": {"in the ab plane": 3.7, "along c": 24}, "electron_density_of_states_mass_mₑ": 5.8, "effective_density_of_conduction_states_at_300_K_per_cm3": 3.5e+20, "distance_to_the_next_conduction_band_of_its_spin_eV": 0.0, "hole_mass_mₑ": 12, "hole_masses_by_direction_mₑ": {"in the ab plane": 10, "along c": 20}, "hole_density_of_states_mass_mₑ": 16, "effective_density_of_valence_states_at_300_K_per_cm3": 1.6e+21, "distance_to_the_next_valence_band_of_its_spin_eV": 0.0}, "ground_state": {"method": "r²SCAN", "program": "our DFT code", "energy_above_hull_meV_per_atom": 0, "magnetic_order_without_4f_moments": "antiferromagnetic"}, "notes_on_the_results": {"notes": ["Two bands of one spin meet at the valence top.", "The gap of these bands, 1.01 eV, is well under HSE06's, 2.03, so their edges may be other states than the real ones, or have other shapes.", "The magnetic cell is twice as large as the crystal's primitive cell. That folds the bands, so the next band can be the same one, brought from another wavevector.", "The remaining notes are on the crystal's structure and ground state.", "The ground state's band edges weren't searched for again with spin–orbit coupling, so its gap with that may be too wide.", "Without a U, the gap in r²SCAN of a compound with moments on an open d shell can be several times too narrow."]}, "run_times": {"this_property": ["Our DFT code, r²SCAN single point with band energies, 8 runs (48 atoms, 72 k-points, spin-polarised): from 43 s (bands at 1 k-point) to 3.9 min (bands at 196 k-points) on 16 vCPUs (AMD EPYC), summing to 21 min.", "BoltzTraP2, band interpolation and Boltzmann transport (48 atoms, 32 bands, 311 irreducible k-points): 8 s on 4 vCPUs (AMD EPYC).", "Together these used 5.6 vCPU-hours."]}}